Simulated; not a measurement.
{"formula": "Ge3N4", "space_group": "Fd-3m", "property": "an insulator's quasiparticle gap, with spin–orbit coupling", "method": {"name": "G₀W₀ with spin–orbit coupling, starting from the crystal as relaxed in r²SCAN", "program": "dft", "run_in": "G₀W₀ with spin–orbit coupling", "as_run": ["G₀W₀ from r²SCAN, by the DFT code, on the structure that r²SCAN relaxed in the DFT code, with the screening's full dependence on frequency and without phonons. Each band edge is then moved as spin–orbit coupling moves it in r²SCAN."], "by_quantity": ["band gap, least direct gap: G₀W₀ from r²SCAN, plus r²SCAN's shift by spin–orbit coupling"], "in_general": "One step of many-body perturbation theory corrects the band edges, usually r²SCAN's. With elements beyond Ni, each then moves as spin–orbit coupling moves it in r²SCAN. Excitons and phonons are left out. On 23 heavy-atom crystals it missed measured gaps by 0.2 eV on average and 0.9 at worst, mostly too wide. Beyond those, CsF's was 0.8 too narrow. Copper's filled d levels make gaps about 1 eV too narrow, probably partly because our basis is incomplete. The DFT code calculates the quasiparticle levels, and r²SCAN's with and without the coupling. Our own scripts extrapolate the first in plane waves and k-points, interpolate them onto the crystal's denser bands, and add the coupling's effect.", "caveats": ["No parameter was fitted to measurement, but r²SCAN is G₀W₀'s usual start here because it came nearest to measured gaps in tests, which may have included this crystal."]}, "notes": ["G₀W₀ from r²SCAN, by the DFT code, on the structure that r²SCAN relaxed in the DFT code, with the screening's full dependence on frequency and without phonons. Each band edge is then moved as spin–orbit coupling moves it in r²SCAN."], "values": {"band_gap_by_G₀W₀_plus_r²SCAN's_shift_by_spin–orbit_coupling_in_eV": 3.57, "least_direct_gap_by_G₀W₀_plus_r²SCAN's_shift_by_spin–orbit_coupling_in_eV": 3.64, "excess_of_the_least_direct_gap_over_the_band_gap_by_G₀W₀_plus_r²SCAN's_shift_by_spin–orbit_coupling_in_eV": 0.06}, "structure": {"origin_choice": 2, "cell": {"a": 8.215}, "sites": [["Ge", "8a", 0.125, 0.125, 0.125], ["Ge", "16d", 0.5, 0.5, 0.5], ["N", "32e", 0.2581, 0.2581, 0.2581]], "relaxed_in": "r²SCAN", "starting_structure": "a calculated one from the Materials Project"}, "notes_on_the_results": {"notes": ["Band gap in G₀W₀, with spin–orbit coupling: 3.57 eV, indirect, from a point near k = (0.5, 0.5, 0) to Γ. The least direct gap is 3.64 eV, at Γ. Here k is in the reciprocal axes of the conventional cell. Without the coupling the band gap is 3.60 eV. The steps and the error that follow are of that gap.", "In r²SCAN, G₀W₀'s two edge states lie 2.69 eV apart. With bare exact exchange in place of r²SCAN's exchange and correlation they would lie 10.2 eV apart, so screening takes back 6.6 eV. The quasiparticles' weights Z are 0.79 at the top and 0.83 at the bottom.", "Convergence: 64 k-points, with the screening and the empty bands cut off at 100 eV, give an unconverged 3.29 eV. Extrapolating the mesh, from 16 and 64 points, changes that by +0.01 eV. Extrapolating the basis, by runs with harder PAW files and cutoffs of up to 260 eV on a coarser mesh, and by a remainder that is fitted to higher cutoffs in small cells, changes it by +0.29 eV. The numerical error is about ±0.07 eV, mostly from the basis."], "on_the_method": {"caveats": ["The numerical error is about ±0.07 eV, mostly from the basis."], "uncertainty_of_the_calculation": {"band gap": "0.07 eV"}}}, "run_times": {"this_calculation": ["G₀W₀@r²SCAN quasiparticle energies with their ground state, 6 runs (14 atoms): from 31 s (4 k-points, 377 bands, 100 eV screening cutoff) to 5.9 min (4×4×4 k-mesh, 377 bands, 100 eV screening cutoff) on 4 vCPUs (AMD EPYC), summing to 16 min.", "r²SCAN single point with band energies, 2 runs (14 atoms, 4×4×4 k-mesh): 4 s (bands at 2 k-points) and 5 s (bands at 4 k-points) on 4 vCPUs (AMD EPYC).", "r²SCAN+SOC single point with band energies (14 atoms, 4×4×4 k-mesh, with a search for the band edges over many further k-points): 38 s on 16 vCPUs (AMD EPYC).", "Together these used 75 vCPU-minutes."]}}